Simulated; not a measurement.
{"what": "the Si 2p XPS line, atom by atom", "series": ["the Si 2p line in this stack, by the atom's bonds and depth, with typical atoms of the commonest and the most unlike bondings", "the Si 2p line of Si in each bonding at an interface, from that of the amorphous SiO₂ there, by the stack"], "stack": "SiO₂ on GaN(1-100)", "model": "The clean cell has 269 atoms and is 12.7 × 10.4 Å in the plane. It repeats 13 Å of GaN and 12 Å of amorphous SiO₂, with no vacuum. In the plane the GaN has r²SCAN's lattice constant (a = 3.184 Å). The film is one small, fully bonded network of about 2.2 g/cm³, which stands in for the glass. Each face has seven Ga–O and seven N–Si bonds to the film. The cell is one of 48 networks that were annealed by switching bonds under a model of springs, with four H atoms on chosen sorts of site. The learned potential PET-MAD relaxed the lowest, and r²SCAN chose among eight for a low energy, a clean gap, a small field in the channel and a usual density. The cell was aged until 47 anneals and pushes with PET-MAD proposed nothing that r²SCAN put 0.01 eV lower. r²SCAN then relaxed its atoms and its period. A real interface has many local structures, and this is only one.", "method": "XPS binding energies by ΔSCF in VASP 6.6.1, with plane waves to 420 eV and PAW potentials, in the screened hybrid HSE06, the meta-GGA r²SCAN and the GGA PBEsol, each self-consistent. A binding energy is the total energy with one core electron taken from one atom, less the ground state's, with the atoms held. The valence electrons relax about the hole. The hole is spherical and has no spin, and the other core electrons are frozen, so there are no multiplets, spin–orbit splittings, satellites or widths. The structures were relaxed beforehand in our DFT code's HSE06. The runs have the one k-point (¼, ¼, ¼). The electron leaves the cell, and the hole's periodic images are removed by this study's own solution of Komsa and Pasquarello's model, with the layers' calculated optical permittivities. That leaves a lone hole at its nearest interface, with the thick layer on each side going on for ever, and with any layer of under 8.5 Å between them as it is. No layer has free carriers. The PAW files are Ga_d, H, N, O and Si_GW. VASP's warning from BRMIX comes once, as a charged cell's run starts from neutral atoms' densities, and is harmless there. Where mixing didn't settle, a run went on by direct minimisation, and any error from FEXCP is that first try's.", "known_errors": "Against measurements, this study's HSE06 values (r²SCAN's at metals) were off on average by 0.32 eV (28.4%) in 55 shifts of atoms at interfaces or defects (with the right sign in 50 of the 51 of 0.3 eV or more), 0.33 eV (12.1%) in 16 shifts between layers (with the right sign in 16 of the 16 of 0.3 eV or more) and 0.42 eV (42% of a typical shift of 1 eV) in 38 lines counted from another element's or from a metal's Fermi level. Our marks are 25% with nine right signs in ten for each of the first two groups, and 0.5 eV for the third. By those, the first misses. Without GeO₂'s values, whose miss led us to change Ge's PAW file, the first group was 0.29 eV (26.6%) off, and the first misses. 49 more measured values have no calculated one. A measured peak's assignment to a bonding is itself often inferred, and some were measured on another shell, as Ga's and Ge's 3d. Of the shifts in the first two groups, Si's 36 were 0.20 eV (10.8%) off. As a test of the frozen core, HSE06's shifts between gas molecules were set against all-electron ΔSCF in PySCF: Si 2p was, on average over 5 shifts, 0.26 eV (12%) too large. In r²SCAN, a cell of twice the area moved six shifts in three clean stacks by up to 0.04 eV (4% of a shift of 1 eV), and a 4 × 4 mesh of k-points by up to 0.01. A shift between two layers includes this model's interface dipole. Its error can only be judged from the band offsets, which have the functional's own error too.", "conventions": "A shift is positive where the binding energy is higher, and counts from a layer's mean line in the clean stack: Si 2p from that of the amorphous SiO₂. A mean line is that of the layer's regular inner atoms, with their mean initial state and the mean screening of up to three of them. A shift's initial-state part is that of the core's Kohn–Sham level in the ground state, and its final-state part is the rest, which comes from how the hole is screened. Each binding energy is calculated as a difference from the same line in a gas, and put on an absolute scale by the measured Si 2p at 107.3 eV in SiH₄ (as given in Ozaki, arXiv:1607.05544, 2016). A shift uses no measured value. The valence edge of GaN is its bulk's, at the layer's middle in the clean stack, in each functional's own bands, and a crystal's includes spin–orbit coupling. Its distance from this cell's last filled level is our DFT code's, with r²SCAN's for PBEsol. A measurement from the Fermi level is higher by that level's height over the edge. An IAO charge is an atom's charge in our DFT code's intrinsic atomic orbitals, in HSE06, without the hole. Atoms keep their numbers in the clean stack. A depth counts from the plane that divides two layers, which an interface's own atoms can lie on either side of. Both interfaces are GaN(1-100) under SiO₂.", "mean_lines": [{"line": "Si 2p", "layer": "amorphous SiO₂", "inner_atoms": 19, "of_which_a_hole_counts_in_the_mean": 3, "shift_eV": "the zero", "Si 2p binding energy from the valence edge of GaN, eV": {"HSE06": 100.63, "r²SCAN": 101.19, "PBEsol": 101.28}, "standard_deviation_of_their_initial_state_shifts_in_PBEsol_eV": 0.22, "slope_of_the_layer's_initial_state_shifts_along_z_in_PBEsol_eV_per_nm": 0.37, "part of the line that is screening by the other layers, in the continuum model, eV": -0.16}], "atoms_with_a_hole": [{"atom": "Si182", "place": "0.8 Å into the amorphous SiO₂ from interface 1", "bonds_angstrom": {"O219": 1.595, "O221": 1.616, "O252": 1.629, "N156": 1.766}, "iao_charge": 1.72, "Si 2p shift, eV": {"HSE06": -0.67, "r²SCAN": -0.7, "PBEsol": -0.68}, "parts_of_PBEsol's_shift_eV": {"initial_state": -0.11, "final_state": -0.57}}, {"atom": "Si165", "place": "5.4 Å into the amorphous SiO₂ from interface 1", "bonds_angstrom": {"O247": 1.576, "O231": 1.601, "O253": 1.605, "O240": 1.612}, "iao_charge": 1.86, "Si 2p shift, eV": {"HSE06": -0.2, "r²SCAN": -0.2, "PBEsol": -0.19}, "parts_of_PBEsol's_shift_eV": {"initial_state": -0.22, "final_state": 0.03}}, {"atom": "Si188", "place": "5.9 Å into the amorphous SiO₂ from interface 1", "bonds_angstrom": {"O247": 1.578, "O218": 1.604, "O205": 1.606, "O203": 1.626}, "iao_charge": 1.86, "Si 2p shift, eV": {"HSE06": -0.03, "r²SCAN": -0.04, "PBEsol": -0.02}, "parts_of_PBEsol's_shift_eV": {"initial_state": -0.1, "final_state": 0.08}}, {"atom": "Si180", "place": "3.7 Å into the amorphous SiO₂ from interface 2", "bonds_angstrom": {"O267": 1.613, "O242": 1.615, "O262": 1.623, "O207": 1.627}, "iao_charge": 1.85, "Si 2p shift, eV": {"HSE06": 0.19, "r²SCAN": 0.18, "PBEsol": 0.16}, "parts_of_PBEsol's_shift_eV": {"initial_state": 0.28, "final_state": -0.12}}], "agreement_of_the_functionals_on_those_shifts": {"margin": 0.1, "all methods": {"on_each_atom's_sign": {"agree": 3, "disagree": 0, "too_close_to_tell": 1}, "on_each_pair's_order": {"agree": 6, "disagree": 0}}, "r²SCAN against HSE06": {"on_each_atom's_sign": {"agree": 3, "disagree": 0, "too_close_to_tell": 1}, "on_each_pair's_order": {"agree": 6, "disagree": 0}, "mean_difference": -0.0125, "mean_absolute_difference_as_percent_of_the_mean_size": 4.6, "mean_absolute_difference_in_changes_between_atoms_as_percent_of_their_mean_size": 3.3}, "PBEsol against HSE06": {"on_each_atom's_sign": {"agree": 3, "disagree": 0, "too_close_to_tell": 1}, "on_each_pair's_order": {"agree": 6, "disagree": 0}, "mean_difference": -0.005, "mean_absolute_difference_as_percent_of_the_mean_size": 5.5, "mean_absolute_difference_in_changes_between_atoms_as_percent_of_their_mean_size": 5.1}}, "PBEsol's initial-state shifts of all the Si atoms, with no hole": [{"layer": "amorphous SiO₂", "bonded_to": "three O and one N", "atoms": 14, "mean_eV": -0.08, "range_eV": [-0.43, 0.66]}, {"layer": "amorphous SiO₂", "bonded_to": "four O", "atoms": 21, "mean_eV": -0.02, "range_eV": [-0.35, 0.41]}], "median minutes for one hole on 32 CPUs, with each functional starting from the last one's orbitals": {"PBEsol": 5.8, "r²SCAN": 6.0, "HSE06": 52.0}, "run_times": ["single points of the ground state in VASP, in PBEsol, then r²SCAN, then HSE06 (269 atoms): 4,756 s on 32 vCPUs (AMD EPYC).", "single points with a core hole in VASP, in PBEsol, then r²SCAN, then HSE06, 4 runs (269 atoms): 3,253 to 4,272 s each on 32 vCPUs (AMD EPYC)."]}